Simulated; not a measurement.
{"formula": "C24H24I2S2Si2", "space_group": "P-1", "property": "band gap", "method": {"name": "HSE06, without phonons or spin–orbit coupling, but for the values that name the coupling", "program": "dft", "known_error": ""}, "notes": ["The change that spin–orbit coupling makes to the gap is from HSE06 made self-consistent with it.", "Coordinates of k are in the reciprocal axes of the conventional cell."], "values": {"band_gap_eV": 1.75, "gap_type": "indirect", "valence_top_at": "zone-boundary point k = (0, 0.5, −0.5)", "conduction_bottom_at": "zone-boundary point k = (0.5, 0.5, 0)", "least_direct_gap_eV": 1.94, "least_direct_gap_at": "zone-boundary point k = (0, 0.5, −0.5)", "band_gap_with_spin_orbit_eV": 1.75, "least_direct_gap_with_spin_orbit_eV": 1.94}, "structure": {"cell": {"a": 6.617, "b": 7.386, "c": 13.183, "alpha": 88.66, "beta": 82.13, "gamma": 76.14}, "sites": [["Si", "2i", 0.1134, 0.0757, 0.2021], ["C", "2i", 0.0479, 0.3965, 0.5877], ["C", "2i", 0.0341, 0.8912, 0.1329], ["C", "2i", 0.1354, 0.7897, 0.72], ["C", "2i", 0.1562, 0.496, 0.4142], ["C", "2i", 0.205, 0.3885, 0.5048], ["C", "2i", 0.2389, 0.2204, 0.1069], ["C", "2i", 0.3051, 0.659, 0.7438], ["C", "2i", 0.2958, 0.9713, 0.2953], ["C", "2i", 0.3153, 0.4894, 0.3301], ["C", "2i", 0.4098, 0.2747, 0.5065], ["C", "2i", 0.4421, 0.7313, 0.5774], ["C", "2i", 0.4863, 0.6218, 0.6669], ["H", "2i", -0.035, 0.7989, 0.1853], ["H", "2i", 0.0835, 0.0447, 0.9162], ["H", "2i", 0.0857, 0.3157, 0.6554], ["H", "2i", 0.1563, 0.2471, 0.0399], ["H", "2i", 0.1685, 0.805, 0.0843], ["H", "2i", 0.2291, 0.8795, 0.3493], ["H", "2i", 0.2437, 0.3541, 0.1387], ["H", "2i", 0.2792, 0.5715, 0.2627], ["H", "2i", 0.3327, 0.0797, 0.3394], ["H", "2i", 0.4012, 0.1445, 0.0819], ["H", "2i", 0.4448, 0.1915, 0.5736], ["H", "2i", 0.4429, 0.8881, 0.2547], ["S", "2i", 0.1875, 0.8702, 0.5952], ["I", "2i", 0.3109, 0.5151, 0.8827]], "relaxed_in": "r²SCAN+rVV10", "starting_structure": "a measured one from the Crystallography Open Database"}, "ground_state": {"method": "r²SCAN+rVV10", "program": "dft", "energy_above_hull_meV_per_atom": 172, "band_gap_eV": 1.26, "band_gap_with_spin_orbit_eV": 1.26, "magnetic_order": "none"}, "run_times": {"this_property": ["HSE06 single point with band energies (54 atoms, 18 k-points, bands at 6 k-points): 73 s on 32 vCPUs (Intel Xeon).", "HSE06 single point (54 atoms, 8 k-points): 13 s on 16 vCPUs (AMD EPYC).", "HSE06+SOC single point (54 atoms, 8 k-points): 80 s on 16 vCPUs (AMD EPYC).", "Together these used 64 vCPU-minutes."]}}